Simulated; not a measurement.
{"formula": "Fe2Ni5Si", "space_group": "Pbam", "property": "magnetic ground state among collinear orders", "method": {"name": "r²SCAN", "program": "dft", "known_error": "On metals of V to Ni other than oxides and halides in our tests, it told rightly whether a magnet has a net moment or is an antiferromagnet in 82 of 96, made strong magnets' net moments 14% too large on average, and gave moments to 13 of 22 that have no magnetic order. Its competing phases and elements may have used any of our builds. Put on one zero, their energies agreed within 0.13 meV per atom in nine of ten, but about one magnetic run in fifty ended in another state."}, "notes": ["The moments are spins alone, and a site's is that within a sphere whose radius is about 0.4 of its atom's shortest bond.", "A label such as Ni1 counts that element's sites, in the structure's order.", "Moments that are too large can reverse the polarisation's sign, as they do in iron.", "r²SCAN puts the magnetic metals Cr, Fe and Co too low in energy beside many of their compounds, so one that has been made can seem unstable, most of all where that element is among its competing phases.", "In our tests r²SCAN made most magnetic metals' net moments too large, a few by over half. A weak moment can be several times too large, and even a large one may not be real."], "caution": "Some of these results are doubtful; see the notes after them.", "values": {"magnetic_order": "ferromagnetic", "kind_of_order_is_decided_in_this_method": false, "net_moment_μB_per_formula_unit": 9.21, "magnetisation_T": 1.22, "site_moments_μB": {"Fe": 3.1, "Ni1": 0.7, "Ni2": 0.63, "Ni3": 0.75}, "spin_polarisation_at_fermi_level_percent": -62, "list_of_orders": [{"order": "parallel spins", "energy_meV_per_magnetic_atom": 0}, {"order": "spins opposed in none of the Fe–Fe pairs at 3.36 Å, none at 3.38 Å and half at 3.61 Å", "energy_meV_per_magnetic_atom": 14.3}, {"order": "spins opposed in none of the Fe–Fe pairs at 3.36 Å, all at 3.38 Å and none at 3.61 Å", "energy_meV_per_magnetic_atom": 21}, {"order": "spins opposed in half of the Fe–Fe pairs at 3.36 Å, none at 3.38 Å and none at 3.61 Å", "energy_meV_per_magnetic_atom": 23}, {"order": "spins opposed in all of the Fe–Fe pairs at 3.36 Å, none at 3.38 Å and none at 3.61 Å", "energy_meV_per_magnetic_atom": 36}]}, "structure": {"cell": {"a": 4.935, "b": 9.86, "c": 3.611}, "sites": [["Fe", "4g", 0.2141, 0.134, 0], ["Ni", "2b", 0, 0, 0.5], ["Ni", "4g", 0.2172, 0.3842, 0], ["Ni", "4h", 0.035, 0.7446, 0.5], ["Si", "2d", 0, 0.5, 0.5]], "relaxed_in": "r²SCAN", "starting_structure": "a calculated one from the Alexandria database"}, "ground_state": {"method": "r²SCAN", "program": "dft", "energy_above_hull_meV_per_atom": 78}, "notes_on_the_results": {"notes": ["By their coarse meshes of k-points, the list's energies can be several meV off.", "The polarisation is averaged over about 0.1 eV, and is negative since it favours the minority spin.", "The magnetic order is undecided, since the lowest states are too close to rank with confidence. One of them has opposed spins and no net moment, and the values are for another.", "This is the lowest state found from 17 collinear starts. The list's distances and energies, per Fe or Ni atom, are from rougher runs with fewer k-points, on the structure relaxed from parallel spins. With the two compared states relaxed and with the full k-points, the best other state lies 1.0 meV per Fe or Ni atom higher. The best other state turns over less often than the simplest orders do, as with two layers up and two down, or unevenly, as with one spin in four. Against parallel spins, the lowest of the simplest lies at +15.6 meV per Fe or Ni atom with the full k-points. The list leaves out further states, from +29 up.", "The best other state, which lay at +14.3 meV per Fe or Ni atom in the rougher runs, has relaxed into a structure that differs from the ground state's by a strain of up to 4.3% and shifts of up to 0.22 Å. A start with parallel spins that is relaxed from there reaches no clearly lower form."]}}